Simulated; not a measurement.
{"formula": "La7Pt5", "space_group": "C2/m", "property": "relaxed structure and formation energy", "method": {"name": "r²SCAN", "program": "our DFT code", "known_error": "On alloys and other crystals with few anions or none in our tests, it missed measured formation enthalpies by 0.05 eV per atom and volumes by 1.5% on average. Its competing phases and elements may have used any of our builds. Put on one zero, their energies agreed within 0.13 meV per atom in nine of ten, but about one magnetic run in fifty ended in another state."}, "notes": ["A learned potential took the relaxation's first steps, and DFT finished it. No distortion of lower symmetry was looked for, except any that an order of spins or orbitals brings, so the crystal may be unstable against one.", "The values with spin–orbit coupling rest on a further run, with no atom moved. All the others leave it out. In our tests on six compounds, our DFT code and VASP differed by 0.01 eV per atom on average in the coupling's effect on the formation energy.", "The hull is built from a list of measured and predicted phases of these elements, in the same method. Most of those were relaxed by a learned potential and then loosely by DFT, which in a few left the potential's cell as it was.", "In our tests the cohesive energies of 22 transition metals missed by 0.4 eV per atom on average, and a compound carries its elements' errors in proportion.", "The states at the Fermi level are averaged over about 0.1 eV.", "A label such as La1 counts that element's sites, in the structure's order.", "The formation energy is relative to double hcp La and fcc Pt.", "Our list of phases has no other structure of this formula, so none was compared."], "values": {"formation_energy_eV_per_atom": -1.079, "energy_above_hull_meV_per_atom": 20, "cohesive_energy_eV_per_atom": 5.74, "band_gap_eV": 0.0, "states_at_fermi_level_per_eV_per_atom": 0.75, "unenhanced_sommerfeld_coefficient_mJ_per_K2_per_mol_of_atoms": 1.76, "density_g_per_cm3": 9.07, "volume_Å3_per_atom": 29.73, "magnetic_order": "none", "formation_energy_with_spin_orbit_eV_per_atom": -1.049, "band_gap_with_spin_orbit_eV": 0.0, "states_at_fermi_level_with_spin_orbit_per_eV_per_atom": 0.73, "dimensions_of_bonding": 3, "is_polar": false, "nearest_neighbours_Å": {"La–Pt": 2.93}, "neighbours": {"La1": "4 Pt at 2.93 Å [square]", "La2": "5 Pt (2 at 2.95, 2 at 3.09 and 1 at 3.17 Å) and 5 La (1 at 3.80, 2 at 3.84 and 2 at 3.96 Å)", "La3": "5 Pt (2 at 2.94, 1 at 2.99 and 2 at 3.34 Å) and 2 La at 3.80 and 3.91 Å", "La4": "4 Pt (2 at 2.94, 1 at 2.95 and 1 at 3.02 Å) and 3 La (1 at 3.91 and 2 at 3.96 Å)", "Pt1 and Pt3": "6 La at 2.93 to 3.02 Å [octahedron, angles 84 to 96°]", "Pt2": "7 La at 2.94 to 3.34 Å"}, "lowest_mixture_of_other_formulas": [{"formula": "La4Pt3", "space_group": "R-3c", "share_of_atoms": 0.907, "formation_energy_eV_per_atom": -1.126, "structure_is_from": "Alexandria"}, {"formula": "La7Pt3", "space_group": "P6_3mc", "share_of_atoms": 0.093, "formation_energy_eV_per_atom": -0.844, "structure_is_from": "the Materials Project"}], "energy_above_that_mixture_meV_per_atom": 20}, "structure": {"cell": {"a": 13.989, "b": 4.129, "c": 12.743, "beta": 104.24}, "sites": [["La", "2a", 0, 0, 0], ["La", "4i", 0.1554, 0, 0.5519], ["La", "4i", 0.24, 0, 0.8591], ["La", "4i", 0.4568, 0, 0.7155], ["Pt", "2d", 0, 0.5, 0.5], ["Pt", "4i", 0.1974, 0, 0.3188], ["Pt", "4i", 0.384, 0, 0.0758]], "relaxed_in": "r²SCAN", "before_relaxation": {"source": "a calculated one from the Alexandria database", "space_group": "C2/m", "cell": {"a": 14.007, "b": 4.14, "c": 12.724, "beta": 104.18}, "sites": [["La", "2a", 0, 0, 0], ["La", "4i", 0.1552, 0, 0.5513], ["La", "4i", 0.2412, 0, 0.8585], ["La", "4i", 0.4589, 0, 0.7164], ["Pt", "2d", 0, 0.5, 0.5], ["Pt", "4i", 0.1971, 0, 0.3181], ["Pt", "4i", 0.383, 0, 0.0757]]}}, "notes_on_the_results": {"notes": ["The relaxed crystal is itself among the listed phases, one from Alexandria.", "No lower state came from starting with parallel or opposed spins."]}, "run_times": {"relaxation_and_ground_state": ["The learned potential PET-MAD, first guess at the structure, which DFT may not use (12 atoms): 13 s on 4 vCPUs (AMD EPYC).", "Our DFT code, r²SCAN single point, 2 runs (12 atoms): 27 s (108 k-points, light settings) and 36 s (36 k-points, spin-polarised) on 4 vCPUs (AMD EPYC).", "Our DFT code, r²SCAN single point, 10 runs (12 atoms): from 12 s to 23 s (both of those: 108 k-points, spin-polarised, light settings) on 16 vCPUs (AMD EPYC), summing to 2.6 min.", "Our DFT code, r²SCAN relaxation (12 atoms, 120 k-points, 5 steps): 19 s on 16 vCPUs (AMD EPYC).", "Our DFT code, r²SCAN single point with band energies (12 atoms, 120 k-points, bands at 180 k-points): 38 s on 16 vCPUs (AMD EPYC).", "Our DFT code, r²SCAN single point with density of states (12 atoms, 81 k-points, 648-point k-mesh for the density of states): 20 s on 16 vCPUs (AMD EPYC).", "Our DFT code, r²SCAN+SOC single point with density of states (12 atoms, 81 k-points, 648-point k-mesh for the density of states): 86 s on 16 vCPUs (AMD EPYC).", "Together these used 90 vCPU-minutes."]}}